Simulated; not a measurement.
{"formula": "CsLi2ICl2", "space_group": "P2_1/m", "property": "band gap", "method": {"name": "HSE06, without phonons or spin–orbit coupling, but for the values that name the coupling", "program": "dft"}, "notes": ["The change that spin–orbit coupling makes to the gap is from HSE06 made self-consistent with it."], "values": {"band_gap_eV": 5.98, "gap_type": "direct", "valence_top_at": "Γ", "conduction_bottom_at": "Γ", "least_direct_gap_eV": 5.98, "band_gap_with_spin_orbit_eV": 5.76, "least_direct_gap_with_spin_orbit_eV": 5.76}, "structure": {"cell": {"a": 7.544, "b": 5.995, "c": 8.269, "beta": 105.97}, "sites": [["Cs", "2e", 0.1568, 0.25, 0.328], ["Li", "4f", 0.3549, 0.001, 0.8007], ["I", "2e", 0.6779, 0.25, 0.9221], ["Cl", "2e", 0.12, 0.25, 0.7366], ["Cl", "2e", 0.6393, 0.25, 0.4026]], "relaxed_in": "r²SCAN+rVV10", "starting_structure": "a calculated one from the Alexandria database"}, "ground_state": {"method": "r²SCAN+rVV10", "program": "dft", "energy_above_hull_meV_per_atom": 79, "band_gap_eV": 5.45, "band_gap_with_spin_orbit_eV": 5.26, "magnetic_order": "none"}, "notes_on_the_results": {"on_the_method": {"known_error": "In our tests on ten ionic halides to which it gave 4 to 6 eV, HSE06 was 1.1 to 2.6 eV narrower than the measured band gap."}}, "run_times": {"this_property": ["HSE06 single point with band energies (12 atoms, 18 k-points, bands at 6 k-points): 21 s on 16 vCPUs (Intel Xeon).", "HSE06 single point (12 atoms, 12 k-points): 7 s on 16 vCPUs (Intel Xeon).", "HSE06+SOC single point (12 atoms, 12 k-points): 80 s on 16 vCPUs (Intel Xeon).", "Together these used 29 vCPU-minutes."]}}